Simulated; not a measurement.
{"formula": "Cs3CaZn2F9", "space_group": "P-3m1", "property": "effective masses", "method": {"name": "r²SCAN without spin–orbit coupling or phonons, as the bare bands' conductivity masses, averaged over each edge's carriers at 300 K", "program": "The DFT code and BoltzTraP2 26.3.1", "known_error": "We have no test on bands as narrow as its holes', whose masses depend strongly on the functional, and whose real carriers often hop as small polarons, while in our tests the electrons' masses of 12 semiconductors were 8% off HSE06's."}, "notes": ["A carrier's mass is the harmonic mean over directions.", "The distance to the next band is the least at one k-point, among the states within 0.1 eV of the edge.", "The remaining notes are on the crystal's structure and ground state.", "The gap of a halide in r²SCAN is typically 25 to 35% too narrow, by our tests."], "values": {"electron_mass_mₑ": 0.53, "electron_masses_by_direction_mₑ": {"in the ab plane": 0.49, "along c": 0.62}, "electron_density_of_states_mass_mₑ": 0.52, "effective_density_of_conduction_states_at_300_K_per_cm3": 9.5e+18, "conduction_bottom_at": "Γ", "distance_to_the_next_conduction_band_eV": 2.49, "hole_mass_mₑ": 4.3, "hole_masses_by_direction_mₑ": {"in the ab plane": 4.0, "along c": 5.1}, "hole_density_of_states_mass_mₑ": 15, "effective_density_of_valence_states_at_300_K_per_cm3": 1.4e+21, "valence_top_at": "K", "distance_to_the_next_valence_band_eV": 0.0}, "structure": {"cell": {"a": 6.092, "c": 7.47}, "sites": [["Cs", "1a", 0, 0, 0], ["Cs", "2d", "1/3", "2/3", 0.3292], ["Ca", "1b", 0, 0, 0.5], ["Zn", "2d", "1/3", "2/3", 0.8404], ["F", "3e", 0.5, 0, 0], ["F", "6i", 0.1754, 0.8246, 0.6786]], "relaxed_in": "r²SCAN", "starting_structure": "a calculated one from the Alexandria database"}, "ground_state": {"method": "r²SCAN", "program": "dft", "energy_above_hull_meV_per_atom": 27, "magnetic_order": "none"}, "notes_on_the_results": {"notes": ["The valence band comes within 0.02 eV of its top at Γ too."]}, "run_times": {"this_property": ["r²SCAN single point with band energies, 2 runs (15 atoms, 36 k-points): 13 s (bands at 11 k-points) and 20 s (bands at 38 k-points) on 4 vCPUs (Intel Xeon).", "r²SCAN single point with band energies, 4 runs (15 atoms, 36 k-points): from 18 s to 43 s (both of those: bands at 320 k-points) on 16 vCPUs (Intel Xeon), summing to 1.8 min.", "BoltzTraP2, band interpolation and Boltzmann transport (15 atoms, 3 bands, 497 irreducible k-points): 12 s on 4 vCPUs (AMD EPYC).", "Together these used 32 vCPU-minutes."]}}